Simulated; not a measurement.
{"material": "amorphous SiO₂/largely crystalline HfO₂ with an oxide layer of 50% Ca and 50% V", "family": "dipole layers between amorphous silica and largely crystalline hafnia", "design": {"dopant": "V", "codopant": "Ca", "share": 50}, "added_cations_1e14_per_cm2": {"Ca": 3.63, "V": 3.63}, "method": "Learned potentials made this structure. NEP89 quenched the two films, and PET-MAD relaxed them, and then, with every mass set to 25 u, melted the middle of the stack at 5000 K, held it at 3200 K for 4.5 ps, cooled it to 1400 K in 9 ps and then to 100 K, and relaxed it. r²SCAN at 500 eV (PAW, Γ point, dipole correction) then relaxed it for up to 12 steps, towards 0.12 eV/Å. Atoms tagged 0 stayed where the potentials put them, and those tagged 2 moved as one body. The undoped stacks' and crystalline oxides' values were calculated beforehand in the DFT code, with the same PAW files. A threshold shift is the vacuum step of a blank, which is the same stack with a layer of HfO₂, less this stack's.", "check_against_measurements": "This method missed its check: for six elements, differences between mean shifts were 0.32 V off, where 0.25 was allowed and predicting no change gives 0.44. That supports a large change's direction, and not its size. The other quantities are unchecked. No measured shift was compared for Ca. No measured shift was compared for V.", "limits": "There is no silicon channel, gate metal or fixed charge, and the layer was put at the interface by hand. The potentials have no explicit long-range electrostatics. PET-MAD's energies favour large dipoles more than r²SCAN's do, so it probably exaggerates differences between layers. The slab's free faces can set its gap. The melt's height is fixed by an assumed volume for each oxide, which the added thickness mostly repeats.", "note": "This is one small glass. Its step scatters from glass to glass by 0.6 to 1.2 V, depending on the layer, so only the mean of many is a prediction. A state's shares are as the DFT code divides it among the atoms, and another division would give other shares.", "zero_of_the_shifts": "The blank only adds HfO₂ to HfO₂, which should shift nothing, yet its vacuum step lies 0.26 ± 0.05 V from that of the stack with no layer, for an unknown cause. So the zero of these shifts is unsure by about that much, and those from the blank were mostly more negative than the measured ones.", "threshold_shift_of_all_cells_V": {"mean": -0.454, "standard_error": 0.074, "cells": 126, "mean_from_the_stack_with_no_layer": -0.197}, "r2SCAN": {"vacuum_step_hafnia_less_silica_eV": -0.332, "slab_gap_eV": 1.803, "highest_filled_state_shares": {"O": 0.96, "Si": 0.0, "Hf": 0.04, "Ca": 0.0, "V": 0.0}, "lowest_empty_state_shares": {"O": 0.28, "Si": 0.01, "Hf": 0.01, "Ca": 0.01, "V": 0.7}, "threshold_shift_V": -1.188, "largest_force_left_eV_per_angstrom": 0.259, "dopants": {"Ca": {"effective_coordination_number": 5.08, "oxygen_bond_angstrom": 2.368, "share_of_its_oxygens_on_Si": 0.4, "share_of_its_oxygens_on_Hf": 0.45}, "V": {"effective_coordination_number": 3.79, "oxygen_bond_angstrom": 1.706, "share_of_its_oxygens_on_Si": 0.13, "share_of_its_oxygens_on_Hf": 0.53}}, "Si_O_Si_bridges": 44, "oxygens_on_one_Si": 8, "O_O_bonds": 0}, "structure_from_the_learned_potentials": {"cell_angstrom": [10.5, 10.5, 29.0], "elements": "O Si O Si O O O Si O O Si Si O O Si Si O Si O Si O O O O O O Si O O Si Si O Si O O O O O O O O O Si O Si Si Si Si O O O O O O O O Si Si O O O O Si Si O O Si O O O O Si O O Hf O Hf O O O O O O O Hf Hf O Hf O O O O O O O O O O O Hf O Hf O O O Hf Hf O Hf O Hf O O O O Hf O O O O O Hf Hf Hf O Hf O Hf O O O O O Hf Hf O Hf Hf Hf O Hf O Hf O Ca O Ca Ca O O V Ca O O O O O O V O O V O O O V", "tags": "1001101011100111000101100011100111001000000110010111100010001011001111101211211111111112221221112222222121112221222121212221111122212112222111221111111111111111111111", "positions_angstrom": [[6.328, 1.265, 11.968], [8.084, 5.656, 6.483], [2.458, 1.23, 7.68], [0.826, 1.689, 13.616], [4.04, 6.237, 9.858], [4.621, 7.228, 5.388], [2.332, 3.009, 9.794], [8.967, 0.831, 7.068], [3.922, 7.963, 11.804], [6.236, 8.524, 10.674], [2.317, 1.821, 10.935], [7.81, 8.662, 6.685], [7.625, 8.585, 8.318], [8.388, 6.43, 10.604], [3.148, 6.654, 11.166], [6.775, 9.391, 9.432], [8.011, 5.58, 8.112], [2.859, 3.557, 5.65], [8.404, 7.239, 6.156], [7.542, 5.837, 11.875], [5.014, 1.647, 7.126], [10.038, 8.281, 13.176], [7.615, 4.191, 11.737], [6.356, 9.006, 6.053], [0.539, 3.223, 7.848], [4.599, 8.04, 7.852], [5.188, 2.104, 11.094], [9.354, 4.156, 9.663], [5.99, 6.336, 11.981], [5.016, 5.669, 5.802], [3.93, 6.607, 8.278], [7.704, 0.009, 10.127], [1.222, 7.406, 9.067], [2.804, 5.686, 12.37], [9.648, 1.973, 6.119], [4.716, 5.544, 7.38], [1.287, 0.778, 10.24], [10.43, 6.488, 8.836], [6.643, 5.344, 5.718], [5.637, 10.237, 8.642], [2.336, 6.854, 8.036], [2.965, 3.714, 7.262], [6.07, 1.26, 8.273], [8.875, 1.987, 11.24], [5.515, 7.919, 11.96], [10.417, 3.417, 6.329], [4.815, 8.59, 6.322], [9.975, 9.682, 12.431], [9.85, 0.458, 8.362], [10.012, 9.591, 10.818], [8.434, 10.306, 12.695], [10.058, 4.302, 12.145], [1.67, 7.138, 10.627], [3.967, 4.629, 5.055], [7.546, 1.38, 7.626], [0.984, 8.976, 8.927], [7.792, 0.785, 11.537], [3.644, 0.997, 6.537], [3.87, 9.921, 6.107], [9.304, 4.615, 6.098], [3.808, 1.185, 11.023], [1.226, 3.705, 5.347], [9.077, 5.718, 9.287], [9.042, 3.579, 11.113], [8.76, 9.914, 6.28], [3.258, 1.998, 5.291], [0.25, 10.272, 9.537], [5.925, 8.524, 13.436], [5.856, 2.2, 9.579], [4.825, 3.457, 11.778], [0.546, 0.197, 13.055], [2.073, 2.758, 8.214], [1.59, 7.674, 20.337], [3.371, 9.024, 22.123], [8.923, 4.152, 13.905], [4.968, 5.239, 19.966], [1.619, 7.91, 22.408], [3.283, 7.901, 18.313], [1.733, 5.202, 19.709], [10.182, 5.323, 14.81], [0.101, 7.381, 18.308], [1.534, 1.586, 15.114], [8.761, 4.97, 20.022], [8.208, 6.147, 13.299], [3.328, 1.301, 19.781], [3.31, 6.424, 19.779], [1.574, 2.353, 20.306], [10.37, 10.497, 23.511], [8.618, 4.095, 23.937], [5.117, 4.094, 23.945], [3.744, 5.358, 17.722], [8.621, 1.289, 23.886], [1.621, 9.349, 23.935], [4.248, 10.464, 18.532], [9.952, 2.46, 13.974], [2.979, 4.476, 15.27], [10.368, 9.025, 22.122], [8.618, 9.347, 23.937], [5.119, 6.537, 23.887], [3.37, 5.244, 23.513], [10.366, 1.247, 21.926], [3.371, 10.494, 23.514], [1.616, 6.538, 23.88], [8.911, 2.281, 20.111], [1.615, 1.29, 23.884], [0.054, 1.097, 19.846], [1.523, 8.904, 18.666], [10.024, 9.837, 18.909], [6.869, 10.495, 23.513], [3.372, 3.775, 22.122], [8.617, 2.659, 22.411], [7.07, 9.775, 18.572], [6.865, 3.776, 22.124], [3.371, 1.248, 21.931], [5.12, 9.346, 23.94], [10.49, 6.06, 19.89], [6.864, 6.498, 21.931], [4.288, 6.735, 15.042], [6.867, 9.026, 22.121], [6.82, 7.162, 18.334], [10.369, 6.497, 21.927], [8.618, 7.91, 22.411], [6.868, 5.244, 23.515], [5.352, 8.799, 18.529], [5.071, 7.829, 20.276], [10.249, 6.327, 16.529], [8.835, 7.726, 16.44], [8.524, 8.515, 18.417], [1.622, 4.096, 23.937], [3.37, 6.498, 21.93], [5.122, 1.288, 23.889], [7.079, 3.601, 14.512], [8.62, 6.536, 23.881], [4.839, 3.712, 18.579], [6.94, 5.953, 19.883], [10.37, 3.773, 22.122], [5.119, 7.908, 22.412], [1.621, 2.659, 22.41], [10.37, 5.244, 23.51], [8.631, 7.552, 20.21], [8.693, 3.42, 18.509], [3.565, 9.507, 14.876], [5.118, 2.658, 22.414], [6.868, 1.25, 21.929], [8.157, 8.512, 14.458], [6.048, 0.986, 15.301], [0.579, 6.289, 12.773], [4.515, 4.667, 13.442], [1.703, 6.712, 16.168], [1.807, 10.37, 19.935], [6.624, 2.452, 15.796], [3.808, 1.027, 16.42], [6.845, 4.21, 18.59], [9.916, 4.867, 17.768], [5.621, 8.736, 16.323], [10.443, 1.922, 17.85], [1.776, 2.309, 12.414], [4.93, 2.51, 20.212], [3.166, 5.823, 16.151], [5.26, 3.112, 16.587], [1.646, 10.285, 17.082], [4.782, 8.455, 14.92], [9.748, 0.075, 15.85], [3.304, 2.448, 18.152], [7.928, 2.38, 16.892], [0.477, 0.897, 16.481]]}, "structure_after_r2SCAN": {"cell_angstrom": [10.5, 10.5, 29.0], "elements": "O Si O Si O O O Si O O Si Si O O Si Si O Si O Si O O O O O O Si O O Si Si O Si O O O O O O O O O Si O Si Si Si Si O O O O O O O O Si Si O O O O Si Si O O Si O O O O Si O O Hf O Hf O O O O O O O Hf Hf O Hf O O O O O O O O O O O Hf O Hf O O O Hf Hf O Hf O Hf O O O O Hf O O O O O Hf Hf Hf O Hf O Hf O O O O O Hf Hf O Hf Hf Hf O Hf O Hf O Ca O Ca Ca O O V Ca O O O O O O V O O V O O O V", "tags": "1001101011100111000101100011100111001000000110010111100010001011001111101211211111111112221221112222222121112221222121212221111122212112222111221111111111111111111111", "positions_angstrom": [[6.353, 1.236, 11.973], [8.084, 5.656, 6.483], [2.458, 1.23, 7.68], [1.089, 1.511, 13.594], [4.025, 6.245, 9.862], [4.621, 7.228, 5.388], [2.373, 2.986, 9.784], [8.967, 0.831, 7.068], [3.99, 7.833, 11.915], [6.166, 8.393, 10.575], [2.406, 1.754, 10.875], [7.81, 8.662, 6.685], [7.625, 8.585, 8.318], [8.488, 6.388, 10.654], [3.128, 6.636, 11.18], [6.745, 9.349, 9.431], [8.011, 5.58, 8.112], [2.859, 3.557, 5.65], [8.404, 7.239, 6.156], [7.611, 5.666, 11.864], [5.014, 1.647, 7.126], [9.951, 8.274, 13.231], [7.541, 4.1, 11.422], [6.356, 9.006, 6.053], [0.539, 3.223, 7.848], [4.599, 8.04, 7.852], [5.23, 2.041, 11.056], [9.457, 4.147, 9.635], [6.091, 6.25, 12.013], [5.016, 5.669, 5.802], [3.93, 6.607, 8.278], [7.683, -0.102, 10.194], [1.22, 7.41, 9.062], [2.702, 5.624, 12.318], [9.648, 1.973, 6.119], [4.716, 5.544, 7.38], [1.303, 0.77, 10.211], [10.43, 6.488, 8.836], [6.643, 5.344, 5.718], [5.637, 10.237, 8.642], [2.336, 6.854, 8.036], [2.965, 3.714, 7.262], [6.07, 1.26, 8.273], [8.898, 1.908, 11.121], [5.598, 7.819, 11.946], [10.417, 3.417, 6.329], [4.815, 8.59, 6.322], [10.004, 9.648, 12.443], [9.85, 0.458, 8.362], [10.03, 9.57, 10.828], [8.541, 10.403, 12.745], [10.042, 4.111, 12.135], [1.682, 7.193, 10.624], [3.967, 4.629, 5.055], [7.546, 1.38, 7.626], [0.984, 8.976, 8.927], [7.824, 0.755, 11.547], [3.644, 0.997, 6.537], [3.87, 9.921, 6.107], [9.304, 4.615, 6.098], [3.884, 1.084, 10.888], [1.226, 3.705, 5.347], [9.096, 5.692, 9.288], [9.022, 3.499, 11.036], [8.76, 9.914, 6.28], [3.258, 1.998, 5.291], [0.246, 10.266, 9.54], [6.116, 8.487, 13.351], [5.925, 2.198, 9.572], [4.78, 3.373, 11.718], [0.714, 0.044, 13.029], [2.073, 2.758, 8.214], [2.305, 7.479, 20.301], [4.089, 8.794, 22.106], [9.263, 4.003, 14.02], [5.668, 5.007, 19.956], [2.337, 7.68, 22.391], [3.968, 7.653, 18.246], [2.412, 5.011, 19.685], [10.537, 5.296, 14.761], [0.78, 7.259, 18.283], [1.909, 1.395, 15.035], [9.472, 4.772, 20.013], [8.361, 5.774, 13.267], [4.028, 1.067, 19.786], [4.007, 6.199, 19.764], [2.298, 2.146, 20.286], [11.088, 10.267, 23.494], [9.336, 3.865, 23.92], [5.835, 3.864, 23.928], [4.441, 5.106, 17.728], [9.339, 1.059, 23.869], [2.34, 9.119, 23.918], [4.893, 10.199, 18.504], [10.268, 2.31, 14.011], [3.545, 4.186, 15.357], [11.087, 8.794, 22.105], [9.336, 9.116, 23.92], [5.837, 6.307, 23.87], [4.089, 5.014, 23.496], [11.084, 1.017, 21.909], [4.089, 10.264, 23.497], [2.334, 6.308, 23.863], [9.61, 2.101, 20.078], [2.333, 1.06, 23.866], [0.754, 0.926, 19.852], [2.236, 8.72, 18.648], [10.705, 9.695, 18.91], [7.588, 10.265, 23.496], [4.09, 3.545, 22.105], [9.336, 2.429, 22.394], [7.713, 9.592, 18.447], [7.583, 3.546, 22.107], [4.089, 1.018, 21.914], [5.838, 9.115, 23.923], [11.185, 5.903, 19.853], [7.582, 6.268, 21.914], [4.782, 6.489, 15.027], [7.585, 8.796, 22.104], [7.525, 6.954, 18.336], [11.087, 6.267, 21.91], [9.336, 7.68, 22.394], [7.586, 5.014, 23.498], [6.032, 8.539, 18.472], [5.768, 7.613, 20.236], [10.813, 6.248, 16.484], [9.467, 7.713, 16.487], [9.221, 8.372, 18.451], [2.34, 3.866, 23.92], [4.088, 6.268, 21.912], [5.841, 1.058, 23.872], [7.408, 3.236, 14.35], [9.339, 6.306, 23.864], [5.557, 3.458, 18.589], [7.634, 5.734, 19.878], [11.088, 3.543, 22.105], [5.837, 7.678, 22.395], [2.339, 2.429, 22.393], [11.088, 5.014, 23.493], [9.34, 7.348, 20.21], [9.427, 3.293, 18.493], [4.052, 9.272, 15.103], [5.836, 2.427, 22.397], [7.586, 1.02, 21.912], [8.475, 9.171, 15.005], [7.108, 0.571, 15.374], [0.384, 6.317, 12.617], [4.483, 4.67, 13.288], [2.296, 6.446, 16.198], [2.496, 10.163, 19.932], [7.365, 2.185, 15.738], [4.467, 0.775, 16.5], [7.551, 3.99, 18.571], [10.579, 4.795, 17.755], [6.297, 8.462, 16.22], [11.112, 1.801, 17.846], [1.972, 2.182, 12.392], [5.653, 2.262, 20.191], [3.751, 5.554, 16.204], [6.016, 2.633, 16.676], [2.255, 10.149, 17.062], [5.258, 8.216, 14.93], [10.25, -0.072, 15.956], [3.987, 2.222, 18.162], [8.811, 2.597, 16.579], [1.047, 0.737, 16.496]]}, "run_times": ["melt and quench of 2 cells with the learned potential PET-MAD, 64 runs (166 atoms): 2,355 to 5,177 s each on 4 vCPUs (AMD EPYC, Intel Xeon).", "r²SCAN relaxation, 128 runs (166 atoms): 123 to 894 s each on 16 vCPUs (AMD EPYC, Intel Xeon).", "HSE06 single point, 4 runs (166 atoms): 862 to 1,132 s each on 16 vCPUs (Intel Xeon)."]}